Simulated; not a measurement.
{"formula": "C14H8N2O8", "space_group": "Aea2", "property": "electric field gradients and quadrupole couplings", "method": {"name": "r²SCAN+rVV10", "program": "dft", "known_error": "In our tests on 74 crystals, 83 quadrupole couplings of various elements lay typically 10% from the measured ones, and within 25% four times in five, though small ones can be far off."}, "notes": ["The gradients are for atoms at rest. Vzz is the tensor's principal value of largest size. A coupling is the size of eQVzz/h, for the isotope's tabulated quadrupole moment Q (Stone, IAEA, INDC(NDS)-0833, 2021). A site's number counts its element's sites in the structure's order.", "Our tests had no ²H, and no ¹⁴N in a molecule. Where water or a CH₃, NH₃ or NH₄ group turns, a measured coupling is an average, and can be far smaller.", "The remaining notes are on the crystal's structure and ground state.", "In a crystal of molecules, the gap in r²SCAN+rVV10 was typically 35 to 45% narrower than by G₀W₀ in our tests."], "caution": "Some of these results are doubtful; see the notes after them.", "structure": {"cell": {"a": 9.194, "b": 17.517, "c": 7.756}, "sites": [["C", "8b", 0.0625, 0.0268, 0], ["C", "8b", 0.1073, 0.22, 0.1594], ["C", "8b", 0.1447, 0.1442, 0.0844], ["C", "8b", 0.1844, 0.0569, 0.4678], ["C", "8b", 0.2019, 0.0054, 0.944], ["C", "8b", 0.2127, 0.1281, 0.5374], ["C", "8b", 0.2328, 0.4316, 0.3556], ["H", "8b", 0.0654, 0.3233, 0.7649], ["H", "8b", 0.075, 0.0423, 0.4286], ["H", "8b", 0.1279, 0.1701, 0.5569], ["H", "8b", 0.1505, 0.3563, 0.2055], ["O", "8b", 0.0115, 0.2742, 0.7522], ["O", "8b", 0.1269, 0.4083, 0.2558], ["O", "8b", 0.15, 0.3993, 0.8725], ["O", "8b", 0.1864, 0.2751, 0.1344], ["N", "8b", 0.0357, 0.0948, 0.0695]], "relaxed_in": "r²SCAN+rVV10", "starting_structure": "a measured one from the Crystallography Open Database"}, "values": {"sites": {"C1": {"Vzz_1e21_V_per_m2": 2.59, "asymmetry": 0.39}, "C2": {"Vzz_1e21_V_per_m2": 3.63, "asymmetry": 0.81}, "C3": {"Vzz_1e21_V_per_m2": 2.31, "asymmetry": 0.58}, "C4": {"Vzz_1e21_V_per_m2": 4.08, "asymmetry": 0.14}, "C5": {"Vzz_1e21_V_per_m2": 2.42, "asymmetry": 0.45}, "C6": {"Vzz_1e21_V_per_m2": 3.39, "asymmetry": 0.12}, "C7": {"Vzz_1e21_V_per_m2": 3.41, "asymmetry": 0.69}, "H1": {"Vzz_1e21_V_per_m2": 2.84, "asymmetry": 0.11, "isotope": "2H", "quadrupole_coupling_size_MHz": 0.197, "highest_NQR_line_MHz": 0.153}, "H2": {"Vzz_1e21_V_per_m2": 2.82, "asymmetry": 0.03, "isotope": "2H", "quadrupole_coupling_size_MHz": 0.195, "highest_NQR_line_MHz": 0.147}, "H3": {"Vzz_1e21_V_per_m2": 2.85, "asymmetry": 0.04, "isotope": "2H", "quadrupole_coupling_size_MHz": 0.197, "highest_NQR_line_MHz": 0.15}, "H4": {"Vzz_1e21_V_per_m2": 2.27, "asymmetry": 0.15, "isotope": "2H", "quadrupole_coupling_size_MHz": 0.157, "highest_NQR_line_MHz": 0.123}, "O1": {"Vzz_1e21_V_per_m2": 12.7, "asymmetry": 0.22, "isotope": "17O", "quadrupole_coupling_size_MHz": 7.84, "highest_NQR_line_MHz": 2.33}, "O2": {"Vzz_1e21_V_per_m2": 12.5, "asymmetry": 0.23, "isotope": "17O", "quadrupole_coupling_size_MHz": 7.71, "highest_NQR_line_MHz": 2.29}, "O3": {"Vzz_1e21_V_per_m2": -13.9, "asymmetry": 0.24, "isotope": "17O", "quadrupole_coupling_size_MHz": 8.6, "highest_NQR_line_MHz": 2.55}, "O4": {"Vzz_1e21_V_per_m2": -13.6, "asymmetry": 0.24, "isotope": "17O", "quadrupole_coupling_size_MHz": 8.39, "highest_NQR_line_MHz": 2.49}, "N": {"Vzz_1e21_V_per_m2": -9.92, "asymmetry": 0.28, "Vzz_axis": "at 59° to its shortest bond (to C)", "isotope": "14N", "quadrupole_coupling_size_MHz": 4.9, "highest_NQR_line_MHz": 4.02}}}, "ground_state": {"method": "r²SCAN+rVV10", "program": "dft", "energy_above_hull_meV_per_atom": 198, "magnetic_order": "none"}, "notes_on_the_results": {"notes": ["By Löwdin's projections, N's p orbital along the axis of Vzz holds 1.61 electrons, and the two across it 1.13 each on average. These counts move charge from anions to cations, so they compare only between sites with like neighbours, and to about 0.03 electron. In our tests such counts followed large changes of a gradient, but not always those of about 10%.", "Where the asymmetry is near 1, Vzz's sign and axis say little."]}, "run_times": {"this_property": ["r²SCAN+rVV10 single point with electric field gradients (64 atoms, 72 k-points): 37 s on 16 vCPUs (Intel Xeon).", "r²SCAN+rVV10 single point (64 atoms, 72 k-points): 80 s on 16 vCPUs (Intel Xeon).", "Together these used 31 vCPU-minutes."]}}